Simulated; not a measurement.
{"material": "amorphous SiO₂/largely crystalline HfO₂ with an oxide layer of 75% Gd and 25% Zr", "family": "dipole layers between amorphous silica and largely crystalline hafnia", "design": {"dopant": "Zr", "codopant": "Gd", "share": 75}, "added_cations_1e14_per_cm2": {"Gd": 5.44, "Zr": 1.81}, "method": "Learned potentials made this structure. NEP89 quenched the two films, and PET-MAD relaxed them, and then, with every mass set to 25 u, melted the middle of the stack at 5000 K, held it at 3200 K for 4.5 ps, cooled it to 1400 K in 9 ps and then to 100 K, and relaxed it. r²SCAN in VASP at 420 eV (PAW, Γ point, dipole correction) then relaxed it for up to 12 steps, towards 0.12 eV/Å. Atoms tagged 0 stayed where the potentials put them, and those tagged 2 moved as one body. A threshold shift is the vacuum step of a blank, which is the same stack with a layer of HfO₂, less this stack's. The learned potential is poor for open 4f shells, so it melted Y in place of Gd, and only the DFT relaxation tells the two apart. There Gd is trivalent, with its 4f electrons held in the core, so their levels are left out of the gap. Our DFT code has no PAW file of Eu, Gd or Yb with 4f in the core, so VASP calculated these cells. The undoped ones are our DFT code's.", "check_against_measurements": "This method missed its check: for six elements, differences between mean shifts were 0.32 V off, where 0.25 was allowed and predicting no change gives 0.44. That supports a large change's direction, and not its size. The other quantities are unchecked. Measured with Gd alone, in other stacks: about −0.35 V from a cap of unknown dose, though +0.11 V without the gate's silicon overlayer (Caraveo-Frescas et al., Applied Physics Letters, 2012). No measured shift was compared for Zr.", "limits": "There is no silicon channel, gate metal or fixed charge, and the layer was put at the interface by hand. The potentials have no explicit long-range electrostatics. PET-MAD's energies favour large dipoles more than r²SCAN's do, so it probably exaggerates differences between layers. The slab's free faces can set its gap. The melt's height is fixed by an assumed volume for each oxide, which the added thickness mostly repeats.", "note": "This is one small glass. Its step scatters from glass to glass by 0.6 to 1.2 V, depending on the layer, so only the mean of many is a prediction. A state's shares are of its weight inside VASP's PAW spheres, and another division would give other shares.", "zero_of_the_shifts": "The blank only adds HfO₂ to HfO₂, which should shift nothing, yet its vacuum step lies 0.26 ± 0.05 V from that of the stack with no layer, for an unknown cause. So the zero of these shifts is unsure by about that much, and those from the blank were mostly more negative than the measured ones. This layer's mean shift is negative from the blank and positive from the stack with no layer, so the calculation doesn't show which way it moves a threshold.", "threshold_shift_of_all_cells_V": {"mean": -0.244, "standard_error": 0.07, "cells": 128, "mean_from_the_stack_with_no_layer": 0.021}, "r2SCAN": {"vacuum_step_hafnia_less_silica_eV": -0.959, "slab_gap_eV": 3.993, "highest_filled_state_shares": {"O": 0.91, "Si": 0.0, "Hf": 0.04, "Gd": 0.05, "Zr": 0.0}, "lowest_empty_state_shares": {"O": 0.16, "Si": 0.01, "Hf": 0.22, "Gd": 0.57, "Zr": 0.05}, "threshold_shift_V": -0.566, "largest_force_left_eV_per_angstrom": 0.246, "dopants": {"Gd": {"effective_coordination_number": 4.9, "oxygen_bond_angstrom": 2.243, "share_of_its_oxygens_on_Si": 0.4, "share_of_its_oxygens_on_Hf": 0.5}, "Zr": {"effective_coordination_number": 4.37, "oxygen_bond_angstrom": 1.999, "share_of_its_oxygens_on_Si": 0.62, "share_of_its_oxygens_on_Hf": 0.25}}, "Si_O_Si_bridges": 41, "oxygens_on_one_Si": 14, "O_O_bonds": 0}, "structure_from_the_learned_potentials": {"cell_angstrom": [10.5, 10.5, 29.0], "elements": "O Si Si O O O Si O O O O Si O Si Si O Si Si O O O Si Si O O O O O O O O O Si O O O Si Si O O O Si O O O O Si O Si O Si O O O O Si O O Si Si O O Si Si O O Si O Si O O O Hf O O Hf O O Hf O O O Hf Hf Hf O O Hf O O Hf O O Hf O O O Hf O O O O O O Hf Hf O O O O O O O O O O O Hf Hf O O O O O O Hf Hf O O Hf O O Hf Hf Hf O O O O Hf O Hf Hf Hf Gd O O O Gd O Gd O Gd O O Gd Zr O Zr Gd O O O O O", "tags": "110111100111101011111011101101111001010000000011000001100111110010010000122122112221122122111222111111122111211212221221112122122211222221111221111111111111111111111", "positions_angstrom": [[1.769, 2.633, 9.27], [1.735, 8.075, 9.273], [0.545, 3.571, 8.688], [9.256, 2.496, 12.426], [10.175, 3.847, 10.058], [7.33, 4.847, 12.408], [5.333, 2.983, 10.875], [4.433, 6.752, 5.101], [5.133, 9.379, 5.597], [8.889, 9.24, 10.319], [4.888, 5.594, 9.308], [9.405, 7.718, 10.535], [9.383, 8.863, 18.542], [8.955, 9.348, 6.738], [5.697, 9.219, 11.615], [5.259, 4.156, 5.157], [2.752, 9.933, 11.611], [7.425, 10.186, 13.794], [5.67, 1.418, 18.269], [5.24, 1.599, 10.046], [8.702, 6.48, 14.4], [8.358, 6.497, 7.991], [0.397, 8.978, 17.866], [5.742, 2.798, 12.452], [1.211, 2.676, 11.79], [4.256, 7.725, 7.539], [8.677, 6.637, 9.565], [9.208, 7.245, 12.08], [6.817, 6.023, 7.915], [3.738, 3.436, 10.929], [1.653, 9.863, 12.77], [6.772, 10.245, 12.31], [5.973, 0.412, 9.27], [9.848, 2.943, 7.714], [9.446, 10.3, 7.952], [5.446, 6.122, 14.458], [4.066, 5.213, 5.535], [2.475, 2.43, 10.725], [5.896, 3.523, 7.568], [5.955, 1.586, 5.642], [10.474, 4.151, 5.424], [6.244, 3.152, 6.022], [1.408, 8.662, 7.775], [2.59, 8.597, 5.534], [10.284, 9.016, 5.812], [8.441, 7.936, 7.312], [9.977, 6.41, 13.332], [9.957, 1.195, 10.253], [6.064, 0.06, 6.256], [7.864, 3.404, 5.835], [1.165, 8.214, 6.242], [2.559, 4.74, 5.088], [1.379, 4.453, 7.591], [7.54, 0.796, 9.324], [2.917, 0.943, 11.051], [1.242, 4.994, 6.039], [0.971, 6.608, 6.07], [2.522, 6.662, 9.125], [10.186, 2.574, 11.111], [8.996, 0.135, 9.476], [5.706, 9.511, 10.024], [6.423, 3.882, 10.019], [9.262, 3.897, 6.499], [3.867, 6.323, 8.328], [2.508, 9.106, 10.219], [5.434, 0.229, 7.755], [4.122, 8.143, 5.94], [0.436, 7.652, 10.108], [6.134, 4.733, 8.629], [9.126, 5.378, 7.141], [7.634, 10.082, 6.098], [3.843, 5.244, 7.134], [4.032, 2.922, 17.783], [5.568, 7.71, 22.096], [5.566, 10.434, 21.902], [8.629, 5.292, 16.312], [9.067, 7.71, 22.094], [7.319, 5.224, 23.857], [1.958, 4.928, 19.821], [7.425, 3.962, 20.149], [9.07, 10.433, 21.903], [0.316, 2.783, 23.907], [9.067, 3.931, 23.484], [9.244, 5.002, 19.73], [7.322, 2.675, 18.714], [3.816, 5.224, 23.857], [9.065, 2.459, 22.094], [3.362, 7.558, 18.581], [3.816, 8.032, 23.909], [7.317, 2.782, 23.912], [8.924, 10.452, 19.802], [2.276, 1.915, 18.294], [0.002, 4.973, 15.801], [9.068, 9.18, 23.486], [0.318, 8.032, 23.909], [0.318, 10.475, 23.86], [2.006, 6.075, 18.219], [0.154, 2.125, 17.745], [6.193, 9.35, 17.637], [7.272, 9.204, 19.959], [7.309, 6.452, 20.181], [0.287, 0.878, 20.218], [3.408, 7.691, 16.58], [0.316, 5.225, 23.857], [2.068, 3.93, 23.484], [7.493, 7.677, 18.525], [5.414, 6.864, 18.409], [3.794, 3.984, 19.58], [7.317, 10.473, 23.859], [3.744, 6.406, 20.278], [0.316, 2.161, 15.853], [9.069, 5.184, 21.9], [7.501, 3.994, 15.121], [2.068, 10.433, 21.902], [5.568, 5.184, 21.901], [5.568, 2.459, 22.097], [7.315, 1.217, 20.266], [5.568, 3.931, 23.484], [7.317, 6.595, 22.384], [7.386, 6.936, 16.592], [7.362, 1.212, 14.434], [0.32, 6.149, 20.351], [2.068, 2.458, 22.094], [8.778, 1.2, 18.18], [3.817, 2.783, 23.91], [3.817, 1.344, 22.385], [5.54, 5.23, 19.724], [7.318, 8.032, 23.911], [2.066, 5.184, 21.901], [2.068, 9.18, 23.485], [9.014, 6.227, 18.211], [3.877, 9.403, 19.268], [0.316, 6.594, 22.383], [5.568, 9.18, 23.486], [0.316, 1.344, 22.384], [2.067, 7.71, 22.093], [3.817, 10.474, 23.86], [0.393, 3.729, 19.298], [0.727, 7.22, 13.953], [2.189, 0.243, 19.598], [3.886, 1.122, 20.307], [7.316, 1.344, 22.386], [3.817, 6.595, 22.383], [5.583, 10.385, 19.669], [4.471, 4.08, 14.767], [6.204, 7.73, 11.899], [8.815, 3.707, 17.781], [6.347, 9.374, 14.768], [1.846, 6.12, 15.938], [4.204, 9.459, 12.199], [6.148, 0.613, 16.224], [10.268, 4.924, 12.91], [5.496, 7.719, 16.029], [0.558, 8.245, 16.456], [0.693, 0.082, 17.754], [0.713, 3.467, 14.113], [6.982, 6.499, 13.222], [3.522, 4.455, 16.684], [7.564, 3.1, 13.348], [0.42, 9.295, 14.414], [5.891, 3.996, 18.082], [8.908, 9.62, 13.906], [2.496, 4.578, 14.295], [4.648, 2.133, 15.913], [1.545, 8.69, 19.012]]}, "structure_after_r2SCAN": {"cell_angstrom": [10.5, 10.5, 29.0], "elements": "O Si Si O O O Si O O O O Si O Si Si O Si Si O O O Si Si O O O O O O O O O Si O O O Si Si O O O Si O O O O Si O Si O Si O O O O Si O O Si Si O O Si Si O O Si O Si O O O Hf O O Hf O O Hf O O O Hf Hf Hf O O Hf O O Hf O O Hf O O O Hf O O O O O O Hf Hf O O O O O O O O O O O Hf Hf O O O O O O Hf Hf O O Hf O O Hf Hf Hf O O O O Hf O Hf Hf Hf Gd O O O Gd O Gd O Gd O O Gd Zr O Zr Gd O O O O O", "tags": "110111100111101011111011101101111001010000000011000001100111110010010000122122112221122122111222111111122111211212221221112122122211222221111221111111111111111111111", "positions_angstrom": [[1.768, 2.616, 9.224], [1.765, 8.08, 9.264], [0.545, 3.571, 8.688], [9.34, 2.554, 12.42], [10.205, 3.861, 10.061], [7.423, 4.916, 12.293], [5.356, 3.02, 10.874], [4.433, 6.752, 5.101], [5.133, 9.379, 5.597], [8.861, 9.264, 10.279], [4.889, 5.595, 9.309], [9.418, 7.764, 10.496], [9.436, 9.009, 18.408], [8.955, 9.348, 6.738], [5.773, 9.264, 11.546], [5.259, 4.156, 5.157], [2.847, 9.955, 11.543], [7.531, 10.277, 13.646], [5.708, 1.6, 18.109], [5.302, 1.617, 10.082], [8.8, 6.589, 14.342], [8.358, 6.497, 7.991], [0.451, 9.097, 17.739], [5.745, 2.929, 12.464], [1.271, 2.652, 11.742], [4.256, 7.725, 7.539], [8.728, 6.645, 9.547], [9.203, 7.324, 12.041], [6.817, 6.023, 7.915], [3.756, 3.446, 10.872], [1.756, 9.954, 12.702], [6.868, 10.313, 12.167], [5.998, 0.446, 9.25], [9.848, 2.943, 7.714], [9.446, 10.3, 7.952], [5.543, 6.196, 14.321], [4.066, 5.213, 5.535], [2.512, 2.423, 10.656], [5.896, 3.523, 7.568], [5.955, 1.586, 5.642], [10.474, 4.151, 5.424], [6.244, 3.152, 6.022], [1.408, 8.662, 7.775], [2.59, 8.597, 5.534], [10.284, 9.016, 5.812], [8.441, 7.936, 7.312], [10.059, 6.531, 13.26], [9.974, 1.201, 10.243], [6.064, 0.06, 6.256], [7.864, 3.404, 5.835], [1.165, 8.214, 6.242], [2.559, 4.74, 5.088], [1.379, 4.453, 7.591], [7.56, 0.854, 9.281], [2.978, 0.938, 10.916], [1.242, 4.994, 6.039], [0.971, 6.608, 6.07], [2.505, 6.645, 9.103], [10.235, 2.574, 11.092], [8.995, 0.162, 9.459], [5.739, 9.526, 9.957], [6.453, 3.9, 10.012], [9.262, 3.897, 6.499], [3.867, 6.323, 8.328], [2.613, 9.064, 10.195], [5.434, 0.229, 7.755], [4.122, 8.143, 5.94], [0.461, 7.739, 10.124], [6.134, 4.733, 8.629], [9.126, 5.378, 7.141], [7.634, 10.082, 6.098], [3.843, 5.244, 7.134], [4.08, 3.065, 17.6], [5.621, 7.888, 21.873], [5.62, 10.611, 21.68], [8.733, 5.45, 16.205], [9.12, 7.887, 21.872], [7.372, 5.401, 23.634], [2.02, 5.104, 19.624], [7.475, 4.138, 19.961], [9.123, 10.61, 21.68], [0.37, 2.96, 23.684], [9.12, 4.108, 23.261], [9.32, 5.137, 19.545], [7.367, 2.853, 18.537], [3.87, 5.402, 23.635], [9.119, 2.636, 21.872], [3.416, 7.748, 18.414], [3.87, 8.21, 23.687], [7.37, 2.96, 23.69], [8.958, 10.619, 19.605], [2.325, 2.054, 18.096], [0.094, 5.096, 15.687], [9.122, 9.357, 23.263], [0.371, 8.209, 23.686], [0.371, 10.652, 23.637], [2.097, 6.245, 18.036], [0.2, 2.238, 17.622], [6.269, 9.504, 17.489], [7.32, 9.382, 19.778], [7.343, 6.623, 19.989], [0.328, 1.062, 19.979], [3.446, 7.925, 16.434], [0.37, 5.402, 23.635], [2.121, 4.107, 23.261], [7.564, 7.84, 18.371], [5.446, 7.023, 18.225], [3.841, 4.16, 19.363], [7.37, 10.65, 23.637], [3.791, 6.579, 20.084], [0.347, 2.233, 15.737], [9.122, 5.361, 21.677], [7.632, 4.098, 15.044], [2.121, 10.61, 21.68], [5.621, 5.362, 21.678], [5.621, 2.636, 21.874], [7.368, 1.393, 20.064], [5.621, 4.108, 23.262], [7.37, 6.772, 22.161], [7.442, 7.049, 16.474], [7.445, 1.307, 14.26], [0.379, 6.307, 20.143], [2.121, 2.636, 21.872], [8.797, 1.34, 17.978], [3.871, 2.96, 23.687], [3.87, 1.521, 22.163], [5.581, 5.398, 19.515], [7.371, 8.209, 23.688], [2.12, 5.361, 21.678], [2.121, 9.357, 23.262], [9.09, 6.39, 18.066], [3.935, 9.603, 19.031], [0.37, 6.772, 22.16], [5.622, 9.358, 23.263], [0.369, 1.521, 22.162], [2.12, 7.888, 21.87], [3.87, 10.651, 23.638], [0.477, 3.888, 19.117], [0.804, 7.38, 13.82], [2.254, 0.4, 19.407], [3.936, 1.293, 20.1], [7.37, 1.522, 22.163], [3.87, 6.772, 22.16], [5.635, 10.558, 19.473], [4.538, 4.155, 14.522], [6.27, 7.775, 11.814], [8.901, 3.861, 17.657], [6.461, 9.465, 14.61], [1.963, 6.261, 15.757], [4.298, 9.528, 12.164], [6.228, 0.749, 16.073], [10.319, 5.045, 12.812], [5.542, 7.835, 15.865], [0.579, 8.3, 16.364], [0.74, 0.195, 17.549], [0.771, 3.554, 14.014], [7.097, 6.57, 13.121], [3.581, 4.579, 16.483], [7.645, 3.211, 13.289], [0.533, 9.486, 14.398], [5.941, 4.158, 17.898], [9.021, 9.74, 13.764], [2.557, 4.69, 14.11], [4.684, 2.243, 15.754], [1.607, 8.848, 18.883]]}, "run_times": ["melt and quench of 2 cells with the learned potential PET-MAD, 64 runs (165 atoms): 2,067 to 12,737 s each on 4 vCPUs (AMD EPYC, Intel Xeon).", "r²SCAN relaxation in VASP, 128 runs (165 atoms): 1,001 to 4,158 s each on 16 vCPUs (AMD EPYC, Intel Xeon).", "HSE06 single point in VASP, 4 runs (165 atoms): 1,374 to 1,859 s each on 16 vCPUs (AMD EPYC, Intel Xeon)."]}